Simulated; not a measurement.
{"formula": "MnPtGa", "space_group": "P6_3/mmc", "property": "a calculation that gave no result", "of": {"calculation": "magnetocrystalline anisotropy", "settings": {"functional": "r2SCAN", "self-consistent": false}}, "method": {"name": "magnetocrystalline anisotropy, for the crystal as relaxed in r²SCAN", "program": "dft"}, "notes": ["The remaining notes are on the crystal's structure and ground state.", "r²SCAN can give a metal moments that are too large, or that the real one lacks, and can choose the wrong order.", "r²SCAN's large moments on Mn made several metals' volumes over 5% too large in our tests."], "structure": {"cell": {"a": 4.327, "c": 5.58}, "sites": [["Mn", "2a", 0, 0, 0], ["Pt", "2c", "1/3", "2/3", 0.25], ["Ga", "2d", "1/3", "2/3", 0.75]], "relaxed_in": "r²SCAN", "starting_structure": "a calculated one from the Open Quantum Materials Database"}, "ground_state": {"method": "r²SCAN", "program": "dft", "energy_above_hull_meV_per_atom": 0, "magnetic_order": "ferromagnetic"}, "notes_on_the_results": {"notes": ["The anisotropy is not settled, since the spins' response to spin–orbit coupling comes out unstable. An unstable response may be the method's fault, or the calculated collinear order may be no minimum.", "The remaining notes are on the crystal's structure and ground state.", "The crystal's relaxation began in space group Pnma with 12 atoms in the primitive cell, and ended within 0.03 Å of the higher symmetry of space group P6_3/mmc."]}, "run_times": {"this_calculation": ["r²SCAN single point with force-theorem magnetic anisotropy, stopped by an error, 3 runs (12 atoms, 315 k-points, spin-polarised): 50 s to 3.1 min each on 16 vCPUs, summing to 6.2 min."]}}